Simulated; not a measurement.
{"film": "amorphous InGaZnO₄ of low density (5.24 g/cm³)", "defect": "an oxygen vacancy", "method": "Plane-wave PAW DFT in VASP 6.6.1, with the potentials In_d, Ga_d_GW, Zn, O and H, at 450 eV, in a periodic amorphous cell of about 72 metal atoms, made self-consistent at the one k-point (¼, ¼, ¼). Each run begins with a rough one in PBEsol, which in a charged cell gives a BRMIX warning, as it starts from neutral atoms. Every run is a single point at a structure that r²SCAN relaxed in our DFT code, in a cell that a learned potential had quenched. A defect's structure is a minimum from a search about one site. It needn't be the lowest there, nor its charge the stable one. The cell has one defect for about 100 O, and a uniform background cancels any charge. Its O are matched to the perfect film's by the least movement, which also names any vacant site, and a distance from the defect is from the nearest of that site and its H. r²SCAN and LAK are meta-GGAs, and HSE06 is a screened hybrid. A hyperfine coupling, as ESR or ENDOR sees it, is between the cell's one unpaired electron and a nucleus, with the atoms at rest, scalar relativity and no spin–orbit coupling. It has an isotropic (Fermi contact) part and a dipolar one, and its principal values include both. The core's polarisation is included for O, and left out for the metals. The nuclear g-factors are 5.586 for ¹H, −0.758 for ¹⁷O, 1.231 for ¹¹⁵In, 1.344 for ⁶⁹Ga and 0.350 for ⁶⁷Zn, from PySCF's table. An atom's spin is that within its own sphere, so the atoms' spins add up to less than one, and H's small sphere holds only about 37% of a neutral H atom's. The spread is the share of the atoms over which the spin lies, by the participation ratio of their spins' sizes. The pattern's standard deviation is that in field of all the ESR lines together, resolved splittings included, from the couplings of all the cell's In, Ga and H, taken as those isotopes, over all directions, at a g of 2 and in a much greater field. It isn't one line's width, and where one nucleus gives most of it, ESR may see separate lines. In, Ga and Zn count as bonded to O within 2.65, 2.35 and 2.5 Å, and to H within 2.45, 2.2 and 2.25, and H to O within 1.3.", "film's_making": "The film is modelled by 8 cubic, periodic and stoichiometric cells of 168 atoms, with no surface and no hydrogen of their own. A learned potential cooled each from a melt, at 10 K/ps from 1,900 to 700 K, in a swollen box that it then released, which left it less dense, with wider voids. r²SCAN relaxed the cells to zero pressure, though a cube keeps a shear stress of about 1 GPa, and aged them: it put a vacancy (neutral, and +2) or a proton at each O, or a hydride beside each metal atom, relaxed, undid that and relaxed again, and kept any form that was over 0.04 eV lower with no O–O or metal–metal bond. A wider search can still find lower ones. A sputtered or ALD film isn't made so, and its structure may differ.", "known_errors": "Such a form is almost never the stable one, and many sites have none. Of about 2,100, 99% lay over the mean of the two neighbouring charges in HSE06, and a neutral H atom by 1.7 to 3.2 eV. In eight small radicals in r²SCAN, each element's largest principal values were on average within 3% of those of PySCF with all electrons. In another, whose spin lies in a p orbital of O, r²SCAN's isotropic part there was 50% too large, and HSE06's 4%. At a Zn with spin in its d shell, the core's term that is left out can exceed the isotropic coupling. In six defects' cells in r²SCAN, four k-points moved the largest isotropic coupling by at most 3%, though in three the gap closed, so a larger cell, which wasn't tried, might not hold the electron so. LAK's and HSE06's values are at r²SCAN's structure, and would differ at their own. No second code has repeated a film.", "lab_check": "Against the largest principal values at ten nuclei, of interstitial Zn in ZnSe, H in CaF₂, muonium in MgO and the radicals ZnH, GaO and InO, HSE06's median miss was 5%, with eight within 30%, which passes our bars of 15% and three quarters. r²SCAN's was 5%, and LAK's 6%. But the only Ga and In among them, in GaO and InO, were 46 and 68% too small in HSE06, 30 and 44% in r²SCAN, and 10 and 12% in LAK. We found no measured coupling of a vacancy, or in a film.", "series": "Hyperfine couplings: oxygen vacancies in amorphous InGaZnO₄ of low density (5.24 g/cm³)", "cell": {"name": "cell 2, site 98", "atoms_with_no_defect": "In24 Ga24 Zn24 O96", "side_Å": 13.11, "film's_density_g/cm³": 5.24}, "charge": "+1", "metals_about_the_vacant_site_in_the_perfect_film": "InGaZn", "electrons": "one more than O²⁻, OH⁻, H⁻ and H₂ need", "energy_over_the_mean_of_the_two_neighbouring_charges'_forms_in_HSE06_in_dft,_which_is_positive_if_this_form_is_never_the_stable_one_eV": 0.7, "spin's_spread": {"r²SCAN": 0.037, "LAK": 0.04, "HSE06": 0.034}, "atom_with_the_most_spin_in_its_sphere": {"r²SCAN": "Ga 44", "LAK": "Ga 44", "HSE06": "Ga 44"}, "nuclei,_which_are_any_H_and_the_atoms_with_the_most_spin_or_contact_density": [{"nucleus": "⁶⁹Ga of atom 44", "neighbours": "O at 1.82, 1.85 and 1.89 Å; nearest metal Zn at 2.71 Å", "from_the_defect_Å": 1.74, "in_the_perfect_film": "O at 1.81, 1.81, 1.87 and 1.91 Å; nearest metal Zn at 2.72 Å", "moved_from_there_Å": 0.18, "spin_in_s,_p_and_d": {"r²SCAN": "0.092 0.112 0.003", "LAK": "0.092 0.106 0.002", "HSE06": "0.093 0.113 0.006"}, "isotropic_coupling_MHz": {"r²SCAN": 1742, "LAK": 1774, "HSE06": 1735}, "principal_values_MHz": {"r²SCAN": [1669, 1672, 1885], "LAK": [1699, 1702, 1921], "HSE06": [1660, 1664, 1881]}}, {"nucleus": "¹¹⁵In of atom 11", "neighbours": "O at 2.09, 2.15, 2.17 and 2.19 Å; nearest metal Zn at 2.91 Å", "from_the_defect_Å": 2.23, "in_the_perfect_film": "O at 2.11, 2.13, 2.17, 2.24 and 2.25 Å; nearest metal Zn at 2.94 Å", "moved_from_there_Å": 0.15, "spin_in_s,_p_and_d": {"r²SCAN": "0.018 0.031 0.013", "LAK": "0.016 0.032 0.013", "HSE06": "0.021 0.032 0.013"}, "isotropic_coupling_MHz": {"r²SCAN": 497, "LAK": 425, "HSE06": 568}, "principal_values_MHz": {"r²SCAN": [456, 461, 574], "LAK": [383, 386, 505], "HSE06": [525, 527, 652]}}, {"nucleus": "¹⁷O of atom 145", "neighbours_(and_how_many_O_each_metal_has)": "In at 2.09 Å (4 O), In at 2.20 Å (6 O), In at 2.28 Å (5 O), In at 2.33 Å (6 O)", "from_the_defect_Å": 3.49, "in_the_perfect_film": "In at 2.11 Å (5 O), In at 2.16 Å (6 O), In at 2.29 Å (7 O), In at 2.38 Å (5 O)", "moved_from_there_Å": 0.09, "spin_in_s,_p_and_d": {"r²SCAN": "0.003 0.057 0.000", "LAK": "0.003 0.059 0.000", "HSE06": "0.003 0.057 0.000"}, "isotropic_coupling_MHz": {"r²SCAN": -22.0, "HSE06": -21.8}, "principal_values_MHz": {"r²SCAN": [-10.9, -11.0, -44.0], "LAK": [-13.7, -13.9, -45.6], "HSE06": [-10.7, -10.8, -44.0]}}, {"nucleus": "¹⁷O of atom 139", "neighbours_(and_how_many_O_each_metal_has)": "Ga at 1.89 Å (3 O), Zn at 1.99 Å (4 O), In at 2.16 Å (6 O), In at 2.39 Å (5 O)", "from_the_defect_Å": 3.27, "in_the_perfect_film": "Ga at 1.91 Å (4 O), Zn at 1.98 Å (5 O), In at 2.18 Å (7 O), In at 2.35 Å (5 O)", "moved_from_there_Å": 0.07, "spin_in_s,_p_and_d": {"r²SCAN": "0.003 0.053 0.000", "LAK": "0.003 0.054 0.000", "HSE06": "0.004 0.052 0.000"}, "isotropic_coupling_MHz": {"r²SCAN": -29.0, "LAK": -30.7, "HSE06": -28.2}, "principal_values_MHz": {"r²SCAN": [-18.1, -18.2, -50.7], "LAK": [-20.2, -20.6, -51.3], "HSE06": [-17.3, -17.7, -49.5]}}, {"nucleus": "¹¹⁵In of atom 9", "neighbours": "O at 2.12, 2.14, 2.16, 2.16, 2.25 and 2.33 Å; nearest metal Ga at 3.08 Å", "from_the_defect_Å": 4.63, "in_the_perfect_film": "O at 2.11, 2.15, 2.17, 2.18, 2.29, 2.30 and 2.63 Å; nearest metal Ga at 3.08 Å", "moved_from_there_Å": 0.11, "spin_in_s,_p_and_d": {"r²SCAN": "-0.001 -0.001 0.000", "LAK": "-0.001 -0.001 0.000", "HSE06": "-0.001 -0.001 0.000"}, "isotropic_coupling_MHz": {"r²SCAN": -20.2, "LAK": -22.4, "HSE06": -14.7}, "principal_values_MHz": {"r²SCAN": [-19.9, -20.0, -20.6], "LAK": [-22.1, -22.1, -22.9], "HSE06": [-14.4, -14.6, -15.0]}}, {"nucleus": "¹¹⁵In of atom 22", "neighbours": "O at 2.02, 2.07, 2.11, 2.13 and 2.39 Å; nearest metal Ga at 3.01 Å", "from_the_defect_Å": 4.32, "in_the_perfect_film": "O at 2.03, 2.08, 2.10, 2.13 and 2.35 Å; nearest metal Ga at 3.04 Å", "moved_from_there_Å": 0.05, "spin_in_s,_p_and_d": {"r²SCAN": "0.001 0.000 0.000", "LAK": "0.001 0.000 0.000", "HSE06": "0.001 0.000 0.000"}, "isotropic_coupling_MHz": {"r²SCAN": 23.1, "LAK": 15.3, "HSE06": 24.2}, "principal_values_MHz": {"r²SCAN": [21.8, 22.2, 25.2], "LAK": [14.1, 14.5, 17.2], "HSE06": [23.0, 23.2, 26.2]}}], "ESR_pattern's_standard_deviation_mT": {"whole": {"r²SCAN": 86.6, "LAK": 83.6, "HSE06": 90.9}, "without_the_nucleus_that_adds_most": {"r²SCAN": 51.5, "LAK": 44.1, "HSE06": 58.7}}, "run_times": ["r²SCAN single point with spin, and hyperfine couplings, in VASP (167 atoms): 2,051 s on 16 vCPUs (AMD EPYC).", "LAK single point with spin, and hyperfine couplings, in VASP (167 atoms): 3,033 s on 16 vCPUs (AMD EPYC).", "HSE06 single point with spin, and hyperfine couplings, in VASP (167 atoms): 4,095 s on 32 vCPUs (AMD EPYC)."]}